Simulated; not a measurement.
{"formula": "MgCo2SbO6", "space_group": "R3", "property": "band gap and magnetic moments under pressure", "method": {"name": "r²SCAN+U (U = 2.3 eV on Co), from cells of slightly less and more volume with the shape and atoms relaxed, at 0 K", "program": "dft", "known_error": "In our tests of r²SCAN on nine mostly stiff crystals without moments, the gap's dE/d ln V was on average 1.0 eV from the measured one and its dE/dP 7 meV per GPa, though a soft crystal's error per GPa can be many times that, and those tests say nothing of a magnet's slopes."}, "notes": ["The slopes leave out spin–orbit coupling, which can change them.", "The remaining notes are on the crystal's structure and ground state.", "In our tests on oxides, the gap in r²SCAN with a U missed measured ones by 0.5 eV on average, and was about as often too wide as too narrow.", "r²SCAN+U can choose the wrong magnetic order, or give one to a crystal that really has none."], "caution": "Some of these results are doubtful; see the notes after them.", "structure": {"cell": {"a": 5.066, "c": 13.924}, "sites": [["Mg", "3a", 0, 0, 0], ["Co", "3a", 0, 0, 0.2], ["Co", "3a", 0, 0, 0.7202], ["Sb", "3a", 0, 0, 0.5146], ["O", "9b", 0.0148, 0.305, 0.1126], ["O", "9b", 0.0342, 0.6883, 0.2702]], "relaxed_in": "r²SCAN+U (U = 2.3 eV on Co)", "starting_structure": "a calculated one from the Alexandria database"}, "values": {"gap_slope_with_pressure_meV_per_GPa": 1.7, "gap_slope_with_log_volume_eV": -0.3, "least_direct_gap_slope_with_log_volume_eV": 0.01, "log_moment_slope_with_log_volume": 0.96, "hydrostatic_bulk_modulus_GPa": 175}, "ground_state": {"method": "r²SCAN+U", "program": "dft", "energy_above_hull_meV_per_atom": 33, "band_gap_eV": 2.72, "band_gap_with_spin_orbit_eV": 2.72, "magnetic_order": "ferromagnetic"}, "notes_on_the_results": {"notes": ["With 2% less and more volume (steps of 0.02 in ln V), and the shape and atoms relaxed, in the same magnetic order, the pressure changes by +3.67 and −3.33 GPa, which is a bulk modulus of 175 GPa. Each 1% of volume changes a by 0.28% and c by 0.44%.", "The r²SCAN+U gap changes by +6 meV when squeezed and by −6 meV when stretched, so dE/d ln V is −0.30 eV and dE/dP is 1.7 meV per GPa.", "The least direct gap changes by −1 meV when squeezed and by 0 meV when stretched, so its dE/d ln V is 0.01 eV and its dE/dP is −0.1 meV per GPa.", "The integral of the spin density's size, which is 0.36 μB per atom, changes by −1.96% when squeezed and by +1.89% when stretched, so d ln m/d ln V is 0.96. The net moment doesn't change.", "A slope of under 1 eV in the volume is within the method's error, so even its sign is unsure."]}, "run_times": {"this_property": ["r²SCAN+U relaxation in a fixed cell, 5 runs (10 atoms, 432 k-points, spin-polarised): from 21 s (2 steps) to 32 s (5 steps) on 16 vCPUs (AMD EPYC), summing to 2.2 min.", "r²SCAN+U single point with band energies, 3 runs (10 atoms, 432 k-points, spin-polarised): from 14 s to 15 s (both of those: bands at 45 k-points) on 16 vCPUs (AMD EPYC), summing to 43 s.", "Together these used 47 vCPU-minutes."]}}